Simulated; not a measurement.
{"formula": "Be(OH)2", "space_group": "P2_12_12_1", "property": "electronic permittivity and Born charges", "method": {"name": "HSE06 perturbation theory, with the ions held, on the structure from r²SCAN", "program": "dft", "known_error": "In our tests of HSE06 on 19 crystals without moments, the electronic permittivity was typically 2% from the measured one, and at worst 35% too low, but no tested crystal was molecular or hydrogen-bonded."}, "notes": ["The indices and the reflectance, at normal incidence, hold well below the gap and above the vibrations, and the polarisability is by Clausius and Mossotti's relation. A single permittivity is a mean over directions, and the single index and the reflectance follow from the mean electronic permittivity. The principal indices are listed lowest first, and the birefringence is their spread.", "Tensors have x along a and y in the plane of a and b, and a Born tensor is that of the atom at its site's listed position, with a row for each direction of the field. An element's sites are numbered in the structure's order.", "The structure's stability wasn't tested in HSE06.", "The remaining notes are on the crystal's structure and ground state.", "The gap in r²SCAN is typically 20 to 30% too narrow, by our tests."], "values": {"electronic_permittivity": 2.36, "refractive_index": 1.53, "principal_refractive_indices": [1.528, 1.534, 1.542], "birefringence": 0.015, "reflectance_below_the_gap": 0.045, "electronic_polarisability_Å3_per_formula_unit": 2.7, "electronic_permittivity_tensor": [[2.38, 0, 0], [0, 2.35, 0], [0, 0, 2.33]], "born_charges_e": [{"site": "Be", "mean": 1.77, "tensor": [[1.8, -0.01, -0.03], [-0.01, 1.79, -0.05], [0.04, -0.01, 1.71]]}, {"site": "O1", "mean": -1.42, "tensor": [[-1.35, 0.06, 0.05], [0.08, -1.57, 0.18], [-0.03, 0.24, -1.33]]}, {"site": "O2", "mean": -1.42, "tensor": [[-1.59, -0.06, -0.17], [-0.08, -1.28, 0.1], [-0.21, 0.19, -1.39]]}, {"site": "H1", "mean": 0.54, "tensor": [[0.75, -0.02, -0.25], [-0.01, 0.34, 0.03], [-0.27, 0.04, 0.53]]}, {"site": "H2", "mean": 0.54, "tensor": [[0.39, -0.14, 0.09], [-0.11, 0.73, -0.22], [0.09, -0.24, 0.49]]}]}, "measured": ["Measured: refractive index 1.544 (behoite (β), mean or single listed index)."], "structure": {"cell": {"a": 4.506, "b": 4.632, "c": 6.964}, "sites": [["Be", "4a", 0.0373, 0.1992, 0.1265], ["O", "4a", 0.1573, 0.9059, 0.2274], ["O", "4a", 0.1811, 0.6099, 0.5513], ["H", "4a", 0.1443, 0.0781, 0.7822], ["H", "4a", 0.2277, 0.4067, 0.5701]], "relaxed_in": "r²SCAN", "starting_structure": "a measured one from the Crystallography Open Database"}, "ground_state": {"method": "r²SCAN", "program": "dft", "energy_above_hull_meV_per_atom": 0, "magnetic_order": "none"}, "run_times": {"this_property": ["HSE06 single point (20 atoms, 24 k-points): 6 s on 16 vCPUs (AMD EPYC).", "HSE06 DFPT permittivity and Born charges with their ground state (20 atoms, 24 k-points, further k-points of its own for the field's response): 37 s on 16 vCPUs (AMD EPYC).", "Together these used 11 vCPU-minutes."]}}